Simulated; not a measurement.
{"formula": "CaBi2TaO8", "space_group": "Cmmm", "property": "electric field gradients and quadrupole couplings", "method": {"name": "r²SCAN", "program": "dft", "known_error": "In our tests on 74 crystals, 83 quadrupole couplings of various elements lay typically 10% from the measured ones, and within 25% four times in five, though small ones can be far off."}, "notes": ["The gradients are for atoms at rest. Vzz is the tensor's principal value of largest size. A coupling is the size of eQVzz/h, for the isotope's tabulated quadrupole moment Q (Stone, IAEA, INDC(NDS)-0833, 2021, and for Bi arXiv:2503.19488). A site's number counts its element's sites in the structure's order. The gradients are calculated with harder PAW data than usual, which can change the gradients at elements other than Bi by about a tenth.", "Spin–orbit coupling is left out, which can move the gradients at and beside Bi and Ta. In our tests it moved some heavy elements' by next to nothing, and Bi's in Bi₂Se₃ by over half."], "caution": "Some of these results are doubtful; see the notes after them.", "structure": {"cell": {"a": 6.91, "b": 7.084, "c": 6.778}, "sites": [["Ca", "2a", 0, 0, 0], ["Bi", "4l", 0, 0.5, 0.2516], ["Ta", "2d", 0, 0, 0.5], ["O", "4i", 0, 0.3173, 0], ["O", "4j", 0, 0.2916, 0.5], ["O", "8o", 0.1902, 0, 0.2845]], "relaxed_in": "r²SCAN", "starting_structure": "a calculated one from the Alexandria database"}, "values": {"sites": {"Ca": {"Vzz_1e21_V_per_m2": 4.17, "asymmetry": 0.36, "isotope": "43Ca", "quadrupole_coupling_size_MHz": 4.12, "highest_NQR_line_MHz": 0.87}, "Bi": {"Vzz_1e21_V_per_m2": 17.1, "asymmetry": 0.49, "Vzz_axis": "along b", "isotope": "209Bi", "quadrupole_coupling_size_MHz": 174, "highest_NQR_line_MHz": 28.5}, "Ta": {"Vzz_1e21_V_per_m2": 24.2, "asymmetry": 0.37, "isotope": "181Ta", "quadrupole_coupling_size_MHz": 1853, "highest_NQR_line_MHz": 392}, "O1": {"Vzz_1e21_V_per_m2": 13.9, "asymmetry": 0.34, "isotope": "17O", "quadrupole_coupling_size_MHz": 8.63, "highest_NQR_line_MHz": 2.53}, "O2": {"Vzz_1e21_V_per_m2": -10.8, "asymmetry": 0.56, "isotope": "17O", "quadrupole_coupling_size_MHz": 6.68, "highest_NQR_line_MHz": 1.9}, "O3": {"Vzz_1e21_V_per_m2": 8.52, "asymmetry": 0.0, "isotope": "17O", "quadrupole_coupling_size_MHz": 5.27, "highest_NQR_line_MHz": 1.58}}}, "ground_state": {"method": "r²SCAN", "program": "dft", "energy_above_hull_meV_per_atom": 96, "magnetic_order": "none"}, "notes_on_the_results": {"notes": ["By Löwdin's projections, Bi's p orbital along the axis of Vzz holds 0.51 electrons, and the two across it 0.55 each on average. These counts move charge from anions to cations, so they compare only between sites with like neighbours, and to about 0.03 electron. In our tests an imbalance of under 0.2 electron followed the gradient poorly.", "At Ca, Ta, O1, O2 and O3, a coarser mesh of k-points may change the gradient by up to a quarter, or by 0.04 × 10²¹ V/m² where it is small.", "The remaining notes are on the crystal's structure and ground state.", "By the formula's charges, its Bi has a partly filled s shell, so in the real crystal those ions may split into two valences and open a gap. In our tests BaBiO₃, SrBiO₃ and BiO₂ were metals with one Bi site, but had gaps in lower forms with two."]}, "run_times": {"this_property": ["r²SCAN single point with electric field gradients (12 atoms, 1,134 k-points, 800 eV cutoff): 34 s on 16 vCPUs (Intel Xeon).", "r²SCAN single point with electric field gradients (12 atoms, 500 k-points, 800 eV cutoff): 1.8 min on 4 vCPUs (Intel Xeon).", "r²SCAN single point (12 atoms, 500 k-points): 54 s on 4 vCPUs (Intel Xeon).", "Together these used 20 vCPU-minutes."]}}